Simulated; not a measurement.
{"formula": "NaTaN2", "space_group": "R-3m", "property": "relaxed structure and formation energy", "method": {"name": "r²SCAN", "program": "dft", "known_error": "On compounds other than oxides and halides in our tests, it missed measured formation enthalpies by 0.06 eV per atom and volumes by 1.6% on average. Its competing phases and elements may have used one too. Put on one zero, their energies agreed within 0.13 meV per atom in nine of ten, but about one magnetic run in fifty ended in another state."}, "notes": ["The values with spin–orbit coupling rest on a further run, with no atom moved. All the others leave it out.", "The hull is built from a list of measured and predicted phases of these elements, in the same method. Most of those were relaxed by a learned potential and then loosely by DFT, which in a few left the potential's cell as it was.", "In our tests the cohesive energies of 22 transition metals missed by 0.4 eV per atom on average, and a compound carries its elements' errors in proportion.", "The formation energy is relative to bcc Na, bcc Ta and N₂ molecules.", "The gap in r²SCAN is typically 20 to 30% too narrow, by our tests."], "caution": "Some of these results are doubtful; see the notes after them.", "structure": {"cell": {"a": 3.121, "c": 16.905}, "sites": [["Na", "3a", 0, 0, 0], ["Ta", "3b", 0, 0, 0.5], ["N", "6c", 0, 0, 0.231]], "relaxed_in": "r²SCAN", "before_relaxation": {"source": "a calculated one from the Materials Project", "space_group": "R-3m", "cell": {"a": 3.125, "c": 16.896}, "sites": [["Na", "3a", 0, 0, 0], ["Ta", "3b", 0, 0, 0.5], ["N", "6c", 0, 0, 0.2312]]}}, "values": {"formation_energy_eV_per_atom": -1.116, "energy_above_hull_meV_per_atom": 0, "cohesive_energy_eV_per_atom": 5.77, "band_gap_eV": 1.63, "gap_is_direct": false, "least_direct_gap_eV": 2.21, "density_g_per_cm3": 8.1, "volume_Å3_per_atom": 11.89, "magnetic_order": "none", "formation_energy_with_spin_orbit_eV_per_atom": -1.113, "band_gap_with_spin_orbit_eV": 1.57, "least_direct_gap_with_spin_orbit_eV": 2.12, "dimensions_of_bonding": 3, "is_polar": false, "nearest_neighbours_Å": {"Ta–N": 2.1, "Na–N": 2.5}, "neighbours": {"Na": "6 N at 2.50 Å [NaN₆ octahedron, angles 77 to 103°]", "Ta": "6 N at 2.10 Å and 6 Ta at 3.12 Å [TaN₆ octahedron, angles 84 to 96°]", "N": "3 Ta at 2.10 Å and 3 Na at 2.50 Å"}, "shortest_distances_of_other_pairs_Å": {"Na–Na": 3.12, "Na–Ta": 3.34}, "lowest_mixture_of_other_formulas": [{"formula": "Ta3N5", "space_group": "Cmcm", "share_of_atoms": 0.5, "formation_energy_eV_per_atom": -1.274, "structure_is_from": "the Materials Project"}, {"formula": "Na4TaN3", "space_group": "Ibca", "share_of_atoms": 0.5, "formation_energy_eV_per_atom": -0.627, "structure_is_by_analogy": true}], "energy_above_that_mixture_meV_per_atom": -166}, "notes_on_the_results": {"notes": ["A learned potential took the relaxation's first steps, and DFT finished it. Its relaxation looked for no distortion of lower symmetry, except any that an order of spins or orbitals brings. A separate calculation of its harmonic phonons, in the same method, gave an imaginary mode. That may mean that the crystal would distort at 0 K. These values are for the structure as given.", "Through its 6 N, Na shares edges with 6 Na and 6 Ta, and corners with 6 Ta. Through its 6 N, Ta shares edges with 6 Na and 6 Ta, and corners with 6 Na.", "Learned potentials relaxed some other structures of this formula and put them higher, and DFT didn't calculate them, so one may still be lower. The nearest is in space group I-42d, and is estimated to lie about 35 meV per atom higher.", "The relaxed crystal is itself among the listed phases, one from the Materials Project, and the Materials Project or the COD lists a sample in its space group.", "No moments survive from a start with parallel spins.", "The band gap is indirect, from Γ to the zone-boundary point k = (0, 0.5, 1). The least direct gap lies at Γ. Here k is in the reciprocal axes of the conventional cell."]}, "run_times": {"relaxation_and_ground_state": ["r²SCAN single point, 3 runs (4 atoms): from 3 s (256 k-points, spin-polarised) to 5 s (864 k-points) on 4 vCPUs, summing to 11 s.", "r²SCAN relaxation (4 atoms, 256 k-points, 5 steps): 15 s on 4 vCPUs (AMD EPYC 7R43).", "r²SCAN single point with band energies, 2 runs (4 atoms, 256 k-points): 5 s (bands at 150 k-points) and 7 s (bands at 31 k-points) on 4 vCPUs (Intel Xeon).", "r²SCAN+SOC single point with band energies (4 atoms, 196 k-points, bands at 9 k-points): 3 s on 4 vCPUs (AMD EPYC 9R05).", "Together these used 2.7 vCPU-minutes."]}}